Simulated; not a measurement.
{"formula": "C10H13NO2S", "space_group": "P-1", "property": "spin–orbit splittings at the band edges", "method": {"name": "r²SCAN with spin–orbit coupling", "program": "dft", "known_error": "In our tests on 11 semiconductors with no atom heavier than tellurium, r²SCAN's split-off energies were typically 5% under the measured ones (in Carrier and Wei, arXiv:cond-mat/0403409), while its gaps are usually too narrow, and its spin splittings have had only one test against measurement (Sakano et al., arXiv:1205.3005)."}, "notes": ["The bands, and so the gap, were made self-consistent with spin–orbit coupling, with no atom moved.", "The crystal has an inversion, which with time reversal keeps every level twofold, so no band's spins are split.", "Coordinates of k are in the reciprocal axes of the conventional cell.", "The remaining notes are on the crystal's structure and ground state.", "In a crystal of molecules, the gap in r²SCAN+rVV10 was typically 35 to 45% narrower than by G₀W₀ in our tests."], "values": {"r²SCAN_gap_without_the_coupling_eV": 4.19, "r²SCAN_gap_with_the_coupling_eV": 4.19, "valence_top_at": "zone-boundary point k = (0.5, 0.5, 0.5)", "conduction_bottom_at": "near k = (0.44, −0.01, 0.01)", "valence_spin_splitting_meV": 0, "valence_spin_splitting_coefficient_α_eV_Å": 0, "conduction_spin_splitting_meV": 0, "conduction_spin_splitting_coefficient_α_eV_Å": 0}, "structure": {"cell": {"a": 7.239, "b": 8.222, "c": 9.335, "alpha": 87.37, "beta": 74.75, "gamma": 69.55}, "sites": [["C", "2i", 0.0801, 0.2259, 0.4397], ["C", "2i", 0.0908, 0.0817, 0.6679], ["C", "2i", 0.1086, 0.8096, 0.2655], ["C", "2i", 0.1188, 0.6626, 0.4962], ["C", "2i", 0.1858, 0.0986, 0.5208], ["C", "2i", 0.2117, 0.683, 0.3481], ["C", "2i", 0.2302, 0.5244, 0.5843], ["C", "2i", 0.2818, 0.4392, 0.9848], ["C", "2i", 0.3837, 0.157, 0.8457], ["C", "2i", 0.3681, 0.2671, 0.9744], ["H", "2i", 0.1221, 0.4835, 0.6697], ["H", "2i", 0.1548, 0.2409, 0.3254], ["H", "2i", 0.1318, 0.0997, 0.9806], ["H", "2i", 0.1813, 0.8228, 0.1501], ["H", "2i", 0.2163, 0.5122, 0.8995], ["H", "2i", 0.3297, 0.2391, 0.7586], ["H", "2i", 0.3156, 0.5749, 0.6402], ["H", "2i", 0.2749, 0.5133, 0.0802], ["H", "2i", 0.3381, 0.4114, 0.5133], ["H", "2i", 0.3411, 0.0144, 0.4714], ["H", "2i", 0.366, 0.5966, 0.2964], ["H", "2i", 0.4322, 0.1984, 0.0621], ["H", "2i", 0.5425, 0.0734, 0.7978], ["O", "2i", 0.0993, 0.84, 0.8608], ["O", "2i", 0.4254, 0.8319, 0.6822], ["N", "2i", 0.264, 0.0431, 0.8993], ["S", "2i", 0.228, 0.9309, 0.7765]], "relaxed_in": "r²SCAN+rVV10", "starting_structure": "a measured one from the Crystallography Open Database"}, "ground_state": {"method": "r²SCAN+rVV10", "program": "dft", "energy_above_hull_meV_per_atom": 207, "magnetic_order": "none"}, "notes_on_the_results": {"notes": ["Without the coupling, neither edge is a threefold level that lies clear of the other bands, so no split-off energy is given.", "The remaining notes are on the crystal's structure and ground state.", "Its volume ends 6% smaller than in the measured structure from which it began. The calculation leaves out thermal and zero-point expansion."]}, "run_times": {"this_property": ["r²SCAN single point, 2 runs (54 atoms): 8 s (24 k-points) and 22 s (80 k-points) on 16 vCPUs.", "r²SCAN single point with band energies, 2 runs (54 atoms, 24 k-points): 21 s (bands at 67 k-points) and 25 s (bands at 94 k-points) on 16 vCPUs (AMD EPYC).", "r²SCAN+SOC single point with band energies (54 atoms, 24 k-points, with a search for the band edges over many further k-points): 31 s on 16 vCPUs (AMD EPYC).", "Together these used 29 vCPU-minutes."]}}